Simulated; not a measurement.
{"formula": "LuUF6", "space_group": "Fm-3m", "property": "magnetic ground state among collinear orders", "method": {"name": "r²SCAN+U (U = 1 eV on uranium)", "program": "dft", "known_error": "On oxides and halides of Ce and uranium we have tested it on only two measured magnets, which are too few to give its error."}, "notes": ["The moments are spins alone, and a site's is that within a sphere whose radius is about 0.4 of its atom's shortest bond.", "The values with spin–orbit coupling rest on a further run, with no atom moved and the spins started along c. All the others leave it out. A small change in an actinide's spin doesn't show that the coupling matters little.", "The moments on uranium are the spins alone, without the orbital moment, which opposes the spin and is usually as large or larger. The real moments on uranium, and their order, may be quite different, or they may vanish.", "In our tests on UO₂, CeO₂ and CeF₃, the gap in r²SCAN+U was about 1 to 3 eV too narrow (against the measured gaps in Chen and Kaltsoyannis, J. Phys. Chem. C 126, 11426, 2022; Lukens et al., Chemical Science, 2023; and Itoh et al., Journal of Luminescence, 2009).", "With spin–orbit coupling a gap in r²SCAN+U is usually too narrow, so it needn't be nearer the real one than the gap without."], "caution": "Some of these results are doubtful; see the notes after them.", "structure": {"cell": {"a": 8.937}, "sites": [["Lu", "4a", 0, 0, 0], ["U", "4b", 0.5, 0.5, 0.5], ["F", "24e", 0.2388, 0, 0]], "relaxed_in": "r²SCAN+U (U = 1 eV on uranium)", "starting_structure": "a calculated one from the Alexandria database"}, "values": {"magnetic_order": "ferromagnetic", "kind_of_order_is_decided_in_this_method": false, "net_moment_μB_per_formula_unit": 3.0, "magnetisation_T": 0.2, "site_moments_μB": {"U": 2.5}, "with_spin_orbit": {"sizes_of_spin_moments_μB": {"U": 2.4}, "net_spin_moment_μB_per_formula_unit": 2.91}, "without_it_on_the_same_k_points": {"sizes_of_spin_moments_μB": {"U": 2.5}, "net_spin_moment_μB_per_formula_unit": 3.0}, "list_of_orders": [{"order": "spins opposed in half of the U–U pairs at 6.32 Å", "energy_meV_per_magnetic_atom": -0.1}, {"order": "parallel spins", "energy_meV_per_magnetic_atom": 0}, {"order": "spins opposed in 2/3 of the U–U pairs at 6.32 Å", "energy_meV_per_magnetic_atom": 0.0}, {"order": "no moments", "energy_meV_per_magnetic_atom": 2899}]}, "ground_state": {"method": "r²SCAN+U", "program": "dft", "energy_above_hull_meV_per_atom": 137}, "notes_on_the_results": {"notes": ["By their coarse meshes of k-points, the list's energies can be several meV off.", "The lowest orders that were compared lie within 1 meV per magnetic atom of each other, so in this method the crystal would order only below about 10 K, if at all, unless other pairs of spins couple more strongly.", "The magnetic order is undecided, since the lowest states are too close to rank with confidence. One of them has opposed spins and no net moment, and the values are for another.", "This is the lowest state found from four collinear starts. The list's distances and energies, per U, are from rougher runs with fewer k-points, on the structure relaxed from parallel spins. With the full k-points, and relaxed only where that promised a gain, the best other state lies within 0.1 meV per U of it. The gap depends on the order: in r²SCAN+U and on the same k-points, another state, with opposed spins and no net moment, has a gap that is 0.07 eV wider. In the list, the state at +2899 is a metal.", "The electrons with a U may settle in several states, and this is the lowest that a search found in this cell."]}}